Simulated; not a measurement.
{"formula": "NiPd2Pt", "space_group": "P4mm", "property": "relaxed structure and formation energy", "method": {"name": "r²SCAN", "program": "dft", "known_error": "On magnetic metals in our tests, it missed measured formation enthalpies by 0.08 eV per atom and volumes by 2% on average. Its competing phases and elements may have used one too. Put on one zero, their energies agreed within 0.13 meV per atom in nine of ten, but about one magnetic run in fifty ended in another state."}, "notes": ["A learned potential took the relaxation's first steps, and DFT finished it. No distortion of lower symmetry was looked for, except any that an order of spins or orbitals brings, so the crystal may be unstable against one.", "The values with spin–orbit coupling rest on a further run, with no atom moved and the spins started along c. All the others leave it out.", "The hull is built from a list of measured and predicted phases of these elements, in the same method. Most of those were relaxed by a learned potential and then loosely by DFT, which in a few left the potential's cell as it was.", "In our tests the cohesive energies of 22 transition metals missed by 0.4 eV per atom on average, and a compound carries its elements' errors in proportion.", "The states at the Fermi level are averaged over about 0.1 eV.", "A label such as Pd1 counts that element's sites, in the structure's order.", "The formation energy is relative to ferromagnetic fcc Ni, fcc Pd (ferromagnetic in r²SCAN, unlike the real metal; the moments lower that metal by about 10 meV per Pd atom) and fcc Pt.", "Our list of phases has no other structure of this formula, so none was compared.", "r²SCAN can give a metal moments that are too large, or that the real one lacks, and can choose the wrong order."], "structure": {"cell": {"a": 2.743, "c": 7.466}, "sites": [["Ni", "1a", 0, 0, 0], ["Pd", "1a", 0, 0, 0.4996], ["Pd", "1b", 0.5, 0.5, 0.7702], ["Pt", "1b", 0.5, 0.5, 0.2275]], "relaxed_in": "r²SCAN", "before_relaxation": {"source": "a guess, made by putting other elements into another crystal's structure, and relaxing or resizing it with learned potentials", "space_group": "P4mm", "cell": {"a": 2.746, "c": 7.456}, "sites": [["Ni", "1a", 0, 0, 0], ["Pd", "1a", 0, 0, 0.4981], ["Pd", "1b", 0.5, 0.5, 0.7685], ["Pt", "1b", 0.5, 0.5, 0.2274]]}}, "values": {"formation_energy_eV_per_atom": -0.073, "energy_above_hull_meV_per_atom": 0, "cohesive_energy_eV_per_atom": 4.71, "band_gap_eV": 0.0, "states_at_fermi_level_per_eV_per_atom": 0.71, "unenhanced_sommerfeld_coefficient_mJ_per_K2_per_mol_of_atoms": 1.67, "density_g_per_cm3": 13.8, "volume_Å3_per_atom": 14.04, "magnetic_order": "ferromagnetic", "kind_of_order_is_decided_in_this_method": true, "net_moment_μB_per_formula_unit": 2.02, "formation_energy_with_spin_orbit_eV_per_atom": -0.069, "band_gap_with_spin_orbit_eV": 0.0, "states_at_fermi_level_with_spin_orbit_per_eV_per_atom": 0.76, "dimensions_of_bonding": 3, "is_polar": true, "nearest_neighbours_Å": {"Ni–Pt": 2.58, "Ni–Pd": 2.59, "Pd–Pd": 2.74}, "neighbours": {"Ni": "4 Pt at 2.58 Å, 4 Pd at 2.59 Å and 4 Ni at 2.74 Å [cuboctahedron]", "Pd1": "8 Pd (4 at 2.74 and 4 at 2.80 Å) and 4 Pt at 2.81 Å [cuboctahedron]", "Pd2": "4 Ni at 2.59 Å and 8 Pd (4 at 2.74 and 4 at 2.80 Å) [cuboctahedron]", "Pt": "4 Ni at 2.58 Å, 4 Pt at 2.74 Å and 4 Pd at 2.81 Å [cuboctahedron]"}, "lowest_mixture_of_other_formulas": [{"formula": "NiPd3", "space_group": "P4/mmm", "share_of_atoms": 0.5, "formation_energy_eV_per_atom": -0.023, "structure_is_by_analogy": true}, {"formula": "NiPdPt2", "space_group": "P4/mmm", "share_of_atoms": 0.5, "formation_energy_eV_per_atom": -0.12, "structure_is_from": "Alexandria"}], "energy_above_that_mixture_meV_per_atom": -2}, "notes_on_the_results": {"notes": ["The relaxed crystal is itself among the listed phases, one built by analogy with a form of CoPd₂Pt."]}, "run_times": {"relaxation_and_ground_state": ["The learned potential PET-OMat, first guess at the structure, which DFT may not use (4 atoms): 7 s on 4 vCPUs (Intel Xeon).", "r²SCAN single point, 10 runs: from 7 s (4 atoms, 144 k-points, spin-polarised) to 60 s (16 atoms, 196 k-points, spin-polarised, light settings) on 4 vCPUs (AMD EPYC), summing to 3.7 min.", "r²SCAN single point, 6 runs (spin-polarised): from 16 s (8 atoms, 400 k-points, light settings) to 66 s (16 atoms, 256 k-points, light settings) on 16 vCPUs (AMD EPYC), summing to 3.0 min.", "r²SCAN relaxation (4 atoms, 726 k-points, spin-polarised, 5 steps): 23 s on 4 vCPUs (AMD EPYC).", "r²SCAN relaxation (4 atoms, 3,888 k-points, spin-polarised, 5 steps): 24 s on 16 vCPUs (AMD EPYC).", "r²SCAN single point, 3 runs (spin-polarised, light settings): from 27 s (4 atoms, 768 k-points) to 43 s (8 atoms, 392 k-points) on 4 vCPUs (AMD EPYC), summing to 1.7 min.", "r²SCAN single point (8 atoms, 784 k-points, spin-polarised): 92 s on 16 vCPUs (Intel Xeon).", "r²SCAN single point with band energies (4 atoms, 3,888 k-points, bands at 333 k-points, spin-polarised): 24 s on 16 vCPUs (AMD EPYC).", "r²SCAN single point with density of states (4 atoms, 3,200 k-points, spin-polarised): 19 s on 16 vCPUs (AMD EPYC).", "r²SCAN+SOC single point with density of states (4 atoms, 3,200 k-points): 2.1 min on 16 vCPUs (AMD EPYC).", "Together these used 2.5 vCPU-hours."]}}